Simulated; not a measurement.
{"step": "CH4* → CH3* + H*", "face": "RhAl(110)", "about": "Part of a network of reactions for the thermal atomic layer deposition of RhAl on itself. The slab was cut from the crystal at rev-vdW-DF2's lattice (a = 2.990 Å), and is 6.4 Å thick, with its lowest 50% of atoms held and Al and Rh outermost. In rev-vdW-DF2 it had the lowest surface energy of 8 endings of 5 low-index faces that aren't polar, each in its smallest cell, at chemical potentials midway between those of the film's equilibria with its two neighbouring solids. In rev-vdW-DF2's tests of this slab with Cl, CO and an adatom, a finer k-mesh than the energies' moved an energy of adsorption by up to 0.04 eV (2.3%), a wider cell (where the site was the same) by 0.009 eV (0.5%), and more held layers by 0.06 eV (3.7%), where the percentages are of those energies' mean size.", "method": "Plane-wave PAW DFT in our DFT code. rev-vdW-DF2 made the structures and vibrations, from starts that learned potentials proposed, and r²SCAN+rVV10, optB88-vdW and RPBE are single points on those structures. optB88-vdW is close kin to rev-vdW-DF2, so their agreement shows little, and RPBE has no dispersion, so it binds large fragments too weakly. A star marks what is adsorbed. Each fragment is alone in its cell on a clean face, where a film that grows is crowded and rough. Energies are electronic, with no zero-point energy unless they say so. The slab is Al32Rh32, with its lowest 32 atoms held, in a cell of 1.01 nm² by 22.5 Å, with a dipole correction. Its k-mesh is 2×2 shifted for structures and 3×3 for energies, which are extrapolated from a Gaussian smearing of 0.2 eV. Each energy had a search for lower electronic states. rev-vdW-DF2's also tested for a magnet, and the other methods have spin only where it found one. Wavenumbers are with the slab held still, so by the reduced mass the stretch of a bond to one of its atoms is too low, by up to about half where that atom is much the lighter. Reactants and products are each at their lowest found, and apart, from runs that aren't among those timed here. Free molecules and solids were relaxed in rev-vdW-DF2 too, in cells and meshes of their own, and each method has one cutoff for them and the slab. Atoms count as bonded within 1.22 times the sum of their covalent radii plus 0.1 Å, and hollows of different stacking aren't told apart.", "search": "The learned potential PET-MAD began 18 scans and 40 guesses with the bonds half made, and refined the lowest, which it also tried at 24 other places. Another learned potential climbed from 32 copies of the lowest tops. DFT tried 3 of the lowest paths, and a lower one may exist. Moves between sites and conformers are taken to be faster than the step. One calculator jumped between all these structures, which is the likely cause of any warning on its trajectory's energy.", "known_errors": ["Against 15 barriers of small molecules on Ru, Rh, Ir and NiAl, derived from measurements (three are those of functionals that match molecular beams, one of them RPBE), the mean absolute error was 0.41 eV (46% of the mean size) in rev-vdW-DF2, 0.50 (55%) in r²SCAN+rVV10, 0.35 (39%) in optB88-vdW and 0.16 (18%) in RPBE. On average rev-vdW-DF2 put the 7 from the gas 0.56 eV (77%) too low, the 5 splittings on the surface 0.29 eV (31%) too low and the 3 recombinations 0.28 eV (22%) too high. In rev-vdW-DF2, 29 differences between them of over 0.2 eV (0.87 on average) were 58% off, and 86% had the right sign. So rev-vdW-DF2 missed our pass mark (0.2 eV and 25%, with differences under 50% off and 85% right in sign). RPBE met it. Trends between faces are barely tested. No measured case had a halogen, a precursor or a large ligand, or was on Mo or a silicide.", "A random 162 steps were searched again on PET-MAD alone, about three times as hard and from another seed. In rev-vdW-DF2 its top was over 0.1 eV lower (about 14% of a typical barrier) in 24, and that much higher in 11. Only 10 of the lower ones were converged saddles that lead to the products, and those were at most 0.5 eV lower.", "As a test of the program alone, VASP made r²SCAN+rVV10 single points on the same structures for 1099 steps of smaller fragments without spin. Its barriers differed from our DFT code's by a mean 0.004 eV (0.6% of their mean size), and by at most 0.03."], "outcome": "The top is a saddle that was converged on DFT's forces, with a negative curvature along its mode. DFT relaxations from its two sides gave the structures before and after it. Those could stop at 0.05 eV/Å, so either may be a shelf and no true minimum.", "top_above_the_reactants_eV": {"rev-vdW-DF2": 0.8, "r²SCAN+rVV10": 0.77, "optB88-vdW": 0.92, "RPBE": 1.1, "range": "0.33 eV, 37% of their mean size (0.15 eV without RPBE)"}, "top_above_the_free_molecule_eV": {"rev-vdW-DF2": 0.68, "r²SCAN+rVV10": 0.62, "optB88-vdW": 0.77, "RPBE": 1.16, "range": "0.54 eV, 67% of their mean size (0.15 eV without RPBE)", "signs": "agree"}, "reaction_energy_eV": {"rev-vdW-DF2": 0.16, "r²SCAN+rVV10": -0.01, "optB88-vdW": 0.31, "RPBE": 0.58, "range": "0.59 eV, 223% of their mean size (0.32 eV without RPBE)", "signs": "too near zero to tell"}, "rates": {"about": "By transition-state theory, at kT/h over the highest in free energy of the top and the two sides, with no tunnelling, diffusion or count of equivalent paths. Where two fragments meet, a constant is per site, and is to be multiplied by both coverages. The adsorbate's atoms vibrate harmonically on a rigid slab, with imaginary modes and those under 50 cm⁻¹ raised to that, which understates the entropy of what is loosely bound.", "°C": [200, 300, 400], "forward": {"rev-vdW-DF2_zero_point_change_to_the_top_eV": -0.12, "rev-vdW-DF2_prefactor_over_the_top_at_300_°C_per_s": "4.4e+10", "log10_rate_constant_per_s": {"rev-vdW-DF2": [3.4, 4.7, 5.6], "r²SCAN+rVV10": [3.8, 5.0, 5.8], "optB88-vdW": [2.2, 3.6, 4.7], "RPBE": [0.3, 2.1, 3.4], "range": [3.5, 2.9, 2.4], "range_without_RPBE": [1.6, 1.4, 1.1]}}, "backward": {"rev-vdW-DF2_zero_point_change_to_the_top_eV": 0.02, "rev-vdW-DF2_prefactor_over_the_top_at_300_°C_per_s": "6.2e+13", "log10_rate_constant_per_s": {"rev-vdW-DF2": [6.6, 7.9, 8.8], "r²SCAN+rVV10": [5.1, 6.7, 7.8], "optB88-vdW": [6.9, 8.2, 9.1], "RPBE": [8.0, 9.1, 9.8], "range": [2.9, 2.4, 2.0], "range_without_RPBE": [1.8, 1.5, 1.3]}}, "from_the_gas": {"about": "Of an ideal gas that is trapped at every collision, and then either leaves or takes this step, on 15 sites a nm².", "collisions_per_site_and_s_at_10_Pa": [20000.0, 18000.0, 17000.0], "log10_chance_per_collision": {"rev-vdW-DF2": [-7.9, -6.7, -5.8], "r²SCAN+rVV10": [-7.3, -6.2, -5.4], "optB88-vdW": [-8.8, -7.5, -6.5], "RPBE": [-13.1, -11.0, -9.4], "range": [5.8, 4.8, 4.0], "range_without_RPBE": [1.5, 1.3, 1.1]}}}, "in_rev-vdW-DF2": {"apart": {"CH4*": "no bond to the slab", "CH3*": "C to 1 Al and 2 Rh", "H*": "H to 1 Al and 2 Rh"}, "along_the_path": {"before": {"eV_against_the_top_on_the_structures_mesh": -0.83, "parting_C1–H5_Å": 1.1, "bonded": "no bond to the slab"}, "top": {"eV_against_the_top_on_the_structures_mesh": 0.0, "parting_C1–H5_Å": 1.6, "bonded": "C to 1 Rh; H to 1 Rh"}, "after": {"eV_against_the_top_on_the_structures_mesh": -0.4, "parting_C1–H5_Å": 2.59, "bonded": "C to 1 Rh; H to 1 Al and 2 Rh"}}, "at_the_top": {"bonds_to_the_slab_Å": {"C1–Rh(s)": [2.29], "H5–Rh(s)": [1.67]}, "own_bonds_Å": {"C1–H2": 1.1, "C1–H3": 1.09, "C1–H4": 1.1}, "bader_charge_e": -0.12, "bader_charges_e": {"C1": -0.17, "H2": 0.02, "H3": 0.04, "H4": 0.02, "H5": -0.02}, "work_function_eV": {"clean": 5.05, "with_it": 4.77}, "d_band_centre_of_the_bonded_atoms_when_clean_eV": -1.61, "largest_move_of_a_slab_atom_Å": 0.19, "wavenumbers_cm-1": "966i 78 107 116 274 375 760 844 1169 1404 1414 1641 2965 3059 3064", "structure_Å": "C1 0.00 0.00 2.29; H2 -0.98 0.12 2.76; H3 0.59 0.91 2.42; H4 0.53 -0.85 2.73; H5 -0.66 -0.92 1.14; Rh(s) 0.04 0.08 0.00"}}, "notes": ["No barrier was sought between the gas and its adsorbed state."], "run_times": ["a search for a fragment's poses with the learned potential PET-MAD (69 atoms): 65 s on 16 vCPUs (AMD EPYC).", "a search for a step's saddles with the learned potential PET-MAD (69 atoms): 461 s on 16 vCPUs (AMD EPYC).", "rev-vdW-DF2 search for a saddle and its ends in our DFT code, with the learned potential PET-MAD choosing the steps (69 atoms): 619 s on 16 vCPUs (AMD EPYC).", "rev-vdW-DF2 relaxation of a slab in our DFT code (64 atoms): 21 s on 16 vCPUs (AMD EPYC).", "rev-vdW-DF2 single point on a slab in our DFT code, with a search for lower electronic states, 3 runs (64 to 69 atoms): 12 to 141 s each on 16 vCPUs (AMD EPYC).", "r²SCAN+rVV10 single point on a slab in our DFT code, with a search for lower electronic states, 2 runs (64 to 69 atoms): 55 to 100 s each on 16 vCPUs (AMD EPYC).", "optB88-vdW single point on a slab in our DFT code, with a search for lower electronic states, 2 runs (64 to 69 atoms): 19 to 27 s each on 16 vCPUs (AMD EPYC).", "RPBE single point on a slab in our DFT code, with a search for lower electronic states, 2 runs (64 to 69 atoms): 16 to 20 s each on 16 vCPUs (AMD EPYC).", "searches for saddles and their ends with a learned potential, and not DFT (69 atoms): 23 s on one shared H100.", "rev-vdW-DF2 force constants of an adsorbate by finite differences in our DFT code (69 atoms): 377 s on 16 vCPUs (Intel Xeon)."]}